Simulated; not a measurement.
{"material": "amorphous Er₀.₆La₀.₄O₁.₅ on 4H-SiC", "family": "amorphous insulators on GaN and silicon carbide", "design": {"channel": "4H-SiC", "host": "Er", "guest": "La", "share": 0.4, "nitrogen": 0}, "what": "one periodic stack of amorphous Er₀.₆La₀.₄O₁.₅ and 4H-SiC(0001), with two interfaces", "formula": "Er22La14C120H24O66Si120", "method": "Quenched from the melt with the learned potential PET-MAD, and partly relaxed in r²SCAN (our DFT code) with the channel's inner planes held. The barriers use this stack's line-up, HSE06 edges for the channel, and dielectric-dependent PBE0 edges for the vibrating glass. The channel is two mirrored halves, whose backs are capped with hydrogen and face each other across a gap.", "check_against_measurements": {"summary": "Barriers for holes were compared with 18 photoemission values from three groups, mostly of simple oxides on GaN. A change of insulator within one group's values was 0.63 eV off, against 1.03 eV for predicting no change, but among the metal oxides alone it was hardly better than predicting no change. Barriers for electrons failed the same check (1.6 eV off, no better than no change), and oxynitrides, the interface's own dipole and the other properties are unchecked.", "properties": {"barrier for holes": {"bar": "missed, with an error in a change of 0.63 eV, where 0.5 was allowed and predicting no change gives 1.03", "least_change_taken_as_resolved": "0.65 eV"}}, "failed": {"barrier for electrons": "an error in a change of 1.63 eV, against a bar of 0.50 and 1.60 for predicting no change"}}, "known_limit": "Against 12 measured cases on GaN and SiC, ten of this method's conduction edges were within about 0.8 eV, as often high as low. MgO's was about 3 eV too low, and that of an oxide of Al and Ti 1.5 eV too high. So a change in the barrier for electrons between insulators was no better than predicting none. Where our DFT code holds a lanthanide's 4f shell in the core, it uses pslibrary's PAW files with an added f projector. That projector was set by agreement with VASP, so a repeat in VASP isn't wholly independent.", "caveats": ["The learned potential treated Er as Y. DFT has Er with its 4f shell in the core, so the edges leave out any 4f levels.", "By our own rule, a cell is partly crystallised if its cations' strongest Bragg peak is over half a perfect crystal's. Glassy ones have 0.15 to 0.4 of it, and some lie between.", "The hybrid's gaps of these glasses can miss those of real films by about 2 eV either way. Silica's is 9.9 eV against a measured 8.9 (Afanas'ev and Stesmans, 2000), and MgO's barriers on GaN are 2.3 eV for holes and 0.1 for electrons, against a measured 1.2 and 2.8 (Supardan and colleagues, 2019)."], "quench_ps": 13.8, "partly_crystallised": false, "strongest_bragg_peak_of_the_cations": 0.428, "barriers_ev": {"electrons": 0.389, "holes": 1.925}, "r2scan_gap_at_one_k_point_ev": 1.433, "largest_force_left_ev_angstrom": 0.275, "structure_from_learned_potential": {"lattice_angstrom": [[9.228, 5.328, 0.0], [-9.228, 5.328, 0.0], [0.0, 0.0, 45.607]], "sites_fractional": [["Si", 0.0006, 0.5, 0.602], ["Si", 0.1649, 0.8305, 0.5968], ["Si", 0.004, 0.9985, 0.6022], ["Si", 0.1649, 0.3302, 0.6034], ["Si", 0.341, 0.6672, 0.602], ["Si", 0.3334, 0.1646, 0.6014], ["Si", 0.4966, 0.4929, 0.6006], ["Si", 0.6706, 0.8413, 0.602], ["Si", 0.4942, 0.9955, 0.6014], ["Si", 0.6667, 0.3321, 0.602], ["Si", 0.8273, 0.6661, 0.6014], ["Si", 0.8301, 0.1677, 0.6022], ["C", 0.17, 0.6646, 0.5876], ["C", 0.3311, 0.9988, 0.5862], ["C", 0.1677, 0.1664, 0.5877], ["C", 0.3309, 0.4962, 0.5877], ["C", 0.5018, 0.8344, 0.5871], ["C", 0.5001, 0.3297, 0.5869], ["C", 0.6623, 0.667, 0.5875], ["C", 0.8381, 0.0036, 0.5878], ["C", 0.6631, 0.1641, 0.5875], ["C", 0.8333, 0.5006, 0.5878], ["C", 0.9966, 0.8301, 0.5868], ["C", 0.9996, 0.3329, 0.5882], ["Si", 0.1674, 0.6662, 0.5458], ["Si", 0.3331, 0.0, 0.5452], ["Si", 0.1667, 0.1671, 0.5463], ["Si", 0.3325, 0.499, 0.5462], ["Si", 0.5006, 0.8335, 0.546], ["Si", 0.5, 0.3326, 0.5458], ["Si", 0.6655, 0.6668, 0.5461], ["Si", 0.8343, 0.0009, 0.5464], ["Si", 0.666, 0.1661, 0.5462], ["Si", 0.8331, 0.4998, 0.5463], ["Si", 0.9993, 0.8328, 0.5454], ["Si", 1.0, 0.333, 0.5465], ["C", 0.1667, 0.5, 0.532], ["C", 0.3333, 0.8333, 0.532], ["C", 0.1667, 1.0, 0.532], ["C", 0.3333, 0.3333, 0.532], ["C", 0.5, 0.6667, 0.532], ["C", 0.5, 0.1667, 0.532], ["C", 0.6667, 0.5, 0.532], ["C", 0.8333, 0.8333, 0.532], ["C", 0.6667, 1.0, 0.532], ["C", 0.8333, 0.3333, 0.532], ["C", 0.0, 0.6667, 0.532], ["C", 0.0, 0.1667, 0.532], ["Si", 0.1667, 0.5, 0.4905], ["Si", 0.3333, 0.8333, 0.4905], ["Si", 0.1667, 1.0, 0.4905], ["Si", 0.3333, 0.3333, 0.4905], ["Si", 0.5, 0.6667, 0.4905], ["Si", 0.5, 0.1667, 0.4905], ["Si", 0.6667, 0.5, 0.4905], ["Si", 0.8333, 0.8333, 0.4905], ["Si", 0.6667, 1.0, 0.4905], ["Si", 0.8333, 0.3333, 0.4905], ["Si", 0.0, 0.6667, 0.4905], ["Si", 0.0, 0.1667, 0.4905], ["C", 0.1667, 0.6667, 0.4766], ["C", 0.3333, 0.0, 0.4766], ["C", 0.1667, 0.1667, 0.4766], ["C", 0.3333, 0.5, 0.4766], ["C", 0.5, 0.8333, 0.4766], ["C", 0.5, 0.3333, 0.4766], ["C", 0.6667, 0.6667, 0.4766], ["C", 0.8333, 0.0, 0.4766], ["C", 0.6667, 0.1667, 0.4766], ["C", 0.8333, 0.5, 0.4766], ["C", 0.0, 0.8333, 0.4766], ["C", 0.0, 0.3333, 0.4766], ["Si", 0.1667, 0.6667, 0.4352], ["Si", 0.3333, 0.0, 0.4352], ["Si", 0.1667, 0.1667, 0.4352], ["Si", 0.3333, 0.5, 0.4352], ["Si", 0.5, 0.8333, 0.4352], ["Si", 0.5, 0.3333, 0.4352], ["Si", 0.6667, 0.6667, 0.4352], ["Si", 0.8333, 0.0, 0.4352], ["Si", 0.6667, 0.1667, 0.4352], ["Si", 0.8333, 0.5, 0.4352], ["Si", 0.0, 0.8333, 0.4352], ["Si", 0.0, 0.3333, 0.4352], ["C", 1.0, 0.5, 0.4216], ["C", 0.1667, 0.8333, 0.4216], ["C", 0.0, 0.0, 0.4216], ["C", 0.1667, 0.3333, 0.4216], ["C", 0.3333, 0.6667, 0.4216], ["C", 0.3333, 0.1667, 0.4216], ["C", 0.5, 0.5, 0.4216], ["C", 0.6667, 0.8333, 0.4216], ["C", 0.5, 1.0, 0.4216], ["C", 0.6667, 0.3333, 0.4216], ["C", 0.8333, 0.6667, 0.4216], ["C", 0.8333, 0.1667, 0.4216], ["Si", 1.0, 0.5, 0.38], ["Si", 0.1667, 0.8333, 0.38], ["Si", 0.0, 0.0, 0.38], ["Si", 0.1667, 0.3333, 0.38], ["Si", 0.3333, 0.6667, 0.38], ["Si", 0.3333, 0.1667, 0.38], ["Si", 0.5, 0.5, 0.38], ["Si", 0.6667, 0.8333, 0.38], ["Si", 0.5, 1.0, 0.38], ["Si", 0.6667, 0.3333, 0.38], ["Si", 0.8333, 0.6667, 0.38], ["Si", 0.8333, 0.1667, 0.38], ["C", 0.1667, 0.6667, 0.3662], ["C", 0.3333, 0.0, 0.3662], ["C", 0.1667, 0.1667, 0.3662], ["C", 0.3333, 0.5, 0.3662], ["C", 0.5, 0.8333, 0.3662], ["C", 0.5, 0.3333, 0.3662], ["C", 0.6667, 0.6667, 0.3662], ["C", 0.8333, 0.0, 0.3662], ["C", 0.6667, 0.1667, 0.3662], ["C", 0.8333, 0.5, 0.3662], ["C", 0.0, 0.8333, 0.3662], ["C", 0.0, 0.3333, 0.3662], ["H", 0.1667, 0.6667, 0.3428], ["H", 0.3333, 0.0, 0.3428], ["H", 0.1667, 0.1667, 0.3428], ["H", 0.3333, 0.5, 0.3428], ["H", 0.5, 0.8333, 0.3428], ["H", 0.5, 0.3333, 0.3428], ["H", 0.6667, 0.6667, 0.3428], ["H", 0.8333, 0.0, 0.3428], ["H", 0.6667, 0.1667, 0.3428], ["H", 0.8333, 0.5, 0.3428], ["H", 0.0, 0.8333, 0.3428], ["H", 0.0, 0.3333, 0.3428], ["Si", 0.9925, 0.4975, 0.9997], ["Si", 0.167, 0.8317, 0.9992], ["Si", 0.0002, 0.0029, 0.0005], ["Si", 0.1692, 0.3371, 0.9986], ["Si", 0.3365, 0.6721, 0.9995], ["Si", 0.3301, 0.1642, 0.9986], ["Si", 0.5026, 0.5067, 0.9997], ["Si", 0.6668, 0.8392, 0.9987], ["Si", 0.5007, 0.0077, 0.0], ["Si", 0.6664, 0.3365, 0.0024], ["Si", 0.8345, 0.6696, 0.9996], ["Si", 0.8319, 0.1713, 0.9994], ["C", 0.1645, 0.6642, 0.0132], ["C", 0.3316, 0.0009, 0.0138], ["C", 0.1678, 0.1701, 0.0135], ["C", 0.3346, 0.5035, 0.0135], ["C", 0.5014, 0.839, 0.0136], ["C", 0.4966, 0.3344, 0.0131], ["C", 0.6682, 0.6723, 0.0135], ["C", 0.8327, 0.0038, 0.0134], ["C", 0.6676, 0.1705, 0.0148], ["C", 0.8322, 0.5034, 0.0148], ["C", 0.0012, 0.8354, 0.0137], ["C", 0.0008, 0.3348, 0.0133], ["Si", 0.1662, 0.666, 0.0547], ["Si", 0.3327, 0.0001, 0.0549], ["Si", 0.1671, 0.1674, 0.0548], ["Si", 0.3333, 0.5005, 0.0548], ["Si", 0.5003, 0.8342, 0.0548], ["Si", 0.4994, 0.3333, 0.0549], ["Si", 0.6669, 0.668, 0.0548], ["Si", 0.8329, 0.0005, 0.0548], ["Si", 0.667, 0.1674, 0.0556], ["Si", 0.833, 0.5004, 0.0556], ["Si", 0.0003, 0.8336, 0.0549], ["Si", 0.0005, 0.3335, 0.0547], ["C", 0.1667, 0.5, 0.0689], ["C", 0.3333, 0.8333, 0.0689], ["C", 0.1667, 1.0, 0.0689], ["C", 0.3333, 0.3333, 0.0689], ["C", 0.5, 0.6667, 0.0689], ["C", 0.5, 0.1667, 0.0689], ["C", 0.6667, 0.5, 0.0689], ["C", 0.8333, 0.8333, 0.0689], ["C", 0.6667, 1.0, 0.0689], ["C", 0.8333, 0.3333, 0.0689], ["C", 0.0, 0.6667, 0.0689], ["C", 0.0, 0.1667, 0.0689], ["Si", 0.1667, 0.5, 0.1104], ["Si", 0.3333, 0.8333, 0.1104], ["Si", 0.1667, 1.0, 0.1104], ["Si", 0.3333, 0.3333, 0.1104], ["Si", 0.5, 0.6667, 0.1104], ["Si", 0.5, 0.1667, 0.1104], ["Si", 0.6667, 0.5, 0.1104], ["Si", 0.8333, 0.8333, 0.1104], ["Si", 0.6667, 1.0, 0.1104], ["Si", 0.8333, 0.3333, 0.1104], ["Si", 0.0, 0.6667, 0.1104], ["Si", 0.0, 0.1667, 0.1104], ["C", 0.1667, 0.6667, 0.1242], ["C", 0.3333, 0.0, 0.1242], ["C", 0.1667, 0.1667, 0.1242], ["C", 0.3333, 0.5, 0.1242], ["C", 0.5, 0.8333, 0.1242], ["C", 0.5, 0.3333, 0.1242], ["C", 0.6667, 0.6667, 0.1242], ["C", 0.8333, 0.0, 0.1242], ["C", 0.6667, 0.1667, 0.1242], ["C", 0.8333, 0.5, 0.1242], ["C", 0.0, 0.8333, 0.1242], ["C", 0.0, 0.3333, 0.1242], ["Si", 0.1667, 0.6667, 0.1656], ["Si", 0.3333, 0.0, 0.1656], ["Si", 0.1667, 0.1667, 0.1656], ["Si", 0.3333, 0.5, 0.1656], ["Si", 0.5, 0.8333, 0.1656], ["Si", 0.5, 0.3333, 0.1656], ["Si", 0.6667, 0.6667, 0.1656], ["Si", 0.8333, 0.0, 0.1656], ["Si", 0.6667, 0.1667, 0.1656], ["Si", 0.8333, 0.5, 0.1656], ["Si", 0.0, 0.8333, 0.1656], ["Si", 0.0, 0.3333, 0.1656], ["C", 1.0, 0.5, 0.1793], ["C", 0.1667, 0.8333, 0.1793], ["C", 0.0, 0.0, 0.1793], ["C", 0.1667, 0.3333, 0.1793], ["C", 0.3333, 0.6667, 0.1793], ["C", 0.3333, 0.1667, 0.1793], ["C", 0.5, 0.5, 0.1793], ["C", 0.6667, 0.8333, 0.1793], ["C", 0.5, 1.0, 0.1793], ["C", 0.6667, 0.3333, 0.1793], ["C", 0.8333, 0.6667, 0.1793], ["C", 0.8333, 0.1667, 0.1793], ["Si", 1.0, 0.5, 0.2208], ["Si", 0.1667, 0.8333, 0.2208], ["Si", 0.0, 0.0, 0.2208], ["Si", 0.1667, 0.3333, 0.2208], ["Si", 0.3333, 0.6667, 0.2208], ["Si", 0.3333, 0.1667, 0.2208], ["Si", 0.5, 0.5, 0.2208], ["Si", 0.6667, 0.8333, 0.2208], ["Si", 0.5, 1.0, 0.2208], ["Si", 0.6667, 0.3333, 0.2208], ["Si", 0.8333, 0.6667, 0.2208], ["Si", 0.8333, 0.1667, 0.2208], ["C", 0.1667, 0.6667, 0.2347], ["C", 0.3333, 0.0, 0.2347], ["C", 0.1667, 0.1667, 0.2347], ["C", 0.3333, 0.5, 0.2347], ["C", 0.5, 0.8333, 0.2347], ["C", 0.5, 0.3333, 0.2347], ["C", 0.6667, 0.6667, 0.2347], ["C", 0.8333, 0.0, 0.2347], ["C", 0.6667, 0.1667, 0.2347], ["C", 0.8333, 0.5, 0.2347], ["C", 0.0, 0.8333, 0.2347], ["C", 0.0, 0.3333, 0.2347], ["H", 0.1667, 0.6667, 0.2581], ["H", 0.3333, 0.0, 0.2581], ["H", 0.1667, 0.1667, 0.2581], ["H", 0.3333, 0.5, 0.2581], ["H", 0.5, 0.8333, 0.2581], ["H", 0.5, 0.3333, 0.2581], ["H", 0.6667, 0.6667, 0.2581], ["H", 0.8333, 0.0, 0.2581], ["H", 0.6667, 0.1667, 0.2581], ["H", 0.8333, 0.5, 0.2581], ["H", 0.0, 0.8333, 0.2581], ["H", 0.0, 0.3333, 0.2581], ["O", 0.5299, 0.6443, 0.7535], ["O", 0.2708, 0.2063, 0.8474], ["Er", 0.547, 0.6198, 0.8007], ["Er", 0.3432, 0.9059, 0.7973], ["O", 0.8981, 0.8712, 0.9092], ["Er", 0.1665, 0.3057, 0.8725], ["O", 0.323, 0.1597, 0.9626], ["O", 0.1498, 0.6932, 0.7865], ["O", 0.3893, 0.3119, 0.7498], ["O", 0.3021, 0.4484, 0.7964], ["O", 0.6858, 0.5248, 0.7951], ["La", 0.6681, 0.5082, 0.7367], ["O", 0.2944, 0.6644, 0.7241], ["O", 0.8188, 0.171, 0.6378], ["La", 0.9488, 0.1117, 0.6705], ["O", 0.9646, 0.4801, 0.9644], ["O", 0.6808, 0.8588, 0.6375], ["O", 0.672, 0.3332, 0.6375], ["O", 0.0956, 0.7026, 0.6878], ["O", 0.8964, 0.0712, 0.7491], ["La", 0.7418, 0.8666, 0.8618], ["Er", 0.3641, 0.3434, 0.933], ["O", 0.3134, 0.4711, 0.9029], ["Er", 0.0603, 0.9922, 0.7432], ["Er", 0.4905, 0.8755, 0.9328], ["O", 0.6065, 0.4511, 0.9115], ["O", 0.294, 0.7336, 0.9037], ["O", 0.5606, 0.2998, 0.6979], ["Er", 0.0895, 0.996, 0.861], ["O", 0.4241, 0.9894, 0.6986], ["Er", 0.6953, 0.685, 0.9337], ["O", 0.5617, 0.6094, 0.8511], ["O", 0.4912, 0.4747, 0.6362], ["O", 0.8233, 0.1787, 0.9639], ["O", 0.8137, 0.6724, 0.6367], ["Er", 0.6032, 0.6641, 0.6621], ["Er", 0.3007, 0.4697, 0.7422], ["O", 0.0101, 0.5104, 0.6374], ["O", 0.7218, 0.8477, 0.8101], ["O", 0.4989, 0.9578, 0.7614], ["La", 0.1951, 0.5387, 0.6734], ["O", 0.4199, 0.8485, 0.843], ["Er", 0.6966, 0.3222, 0.8032], ["Er", 0.8794, 0.2708, 0.732], ["O", 0.8803, 0.4754, 0.7195], ["O", 0.9445, 0.1074, 0.859], ["Er", 0.2959, 0.2082, 0.7974], ["La", 0.9114, 0.0906, 0.9273], ["Er", 0.8847, 0.3314, 0.8615], ["La", 0.7415, 0.3229, 0.9322], ["La", 0.1053, 0.7014, 0.8673], ["O", 0.0737, 0.433, 0.7571], ["La", 0.3549, 0.3006, 0.6766], ["Er", 0.3967, 0.6577, 0.8716], ["Er", 0.1025, 0.4804, 0.8032], ["O", 0.8881, 0.7595, 0.854], ["La", 0.8451, 0.5305, 0.671], ["O", 0.18, 0.3458, 0.9627], ["Er", 0.7134, 0.5213, 0.867], ["O", 0.6658, 0.8441, 0.9625], ["O", 0.0765, 0.3193, 0.701], ["O", 0.5105, 0.0292, 0.9651], ["O", 0.1706, 0.8269, 0.964], ["O", 0.335, 0.1547, 0.6369], ["O", 0.0184, 0.9913, 0.6374], ["O", 0.8331, 0.6634, 0.9644], ["O", 0.4692, 0.9852, 0.6365], ["O", 0.5869, 0.78, 0.9026], ["Er", 0.8706, 0.0654, 0.7954], ["O", 0.9515, 0.7588, 0.7512], ["O", 0.1538, 0.4967, 0.8538], ["O", 0.161, 0.3234, 0.6394], ["O", 0.6192, 0.0994, 0.9045], ["O", 0.0609, 0.0492, 0.7961], ["O", 0.9246, 0.5273, 0.8295], ["O", 0.0023, 0.0079, 0.965], ["O", 0.3463, 0.6832, 0.9639], ["O", 0.7332, 0.6484, 0.6961], ["O", 0.161, 0.1612, 0.9088], ["O", 0.2595, 0.0161, 0.7651], ["Er", 0.6123, 0.1435, 0.6679], ["La", 0.9503, 0.7398, 0.8023], ["O", 0.357, 0.6681, 0.6373], ["O", 0.4104, 0.5259, 0.6931], ["O", 0.1711, 0.8887, 0.8314], ["La", 0.2212, 0.9233, 0.6662], ["Er", 0.0861, 0.6491, 0.7368], ["Er", 0.1316, 0.9567, 0.9339], ["O", 0.8786, 0.2661, 0.8121], ["O", 0.9776, 0.3095, 0.9041], ["O", 0.4661, 0.1472, 0.8112], ["O", 0.2167, 0.9412, 0.8906], ["Er", 0.4609, 0.1352, 0.7372], ["O", 0.6663, 0.3027, 0.8545], ["O", 0.8935, 0.5083, 0.8926], ["O", 0.6817, 0.2773, 0.757], ["La", 0.1512, 0.5271, 0.9326], ["La", 0.4508, 0.0743, 0.8641], ["La", 0.5333, 0.8476, 0.7257], ["O", 0.1568, 0.0619, 0.6986], ["O", 0.7429, 0.1006, 0.6987], ["O", 0.5089, 0.513, 0.964]]}, "structure_after_r2scan": {"lattice_angstrom": [[9.228, 5.328, 0.0], [-9.228, 5.328, 0.0], [0.0, 0.0, 45.607]], "sites_fractional": [["Si", 0.0004, 0.4978, 0.6016], ["Si", 0.1643, 0.8295, 0.5916], ["Si", 0.0023, 0.9989, 0.6023], ["Si", 0.1648, 0.3302, 0.6029], ["Si", 0.3393, 0.6685, 0.6015], ["Si", 0.3317, 0.1644, 0.6019], ["Si", 0.4961, 0.4929, 0.6009], ["Si", 0.6686, 0.8373, 0.6024], ["Si", 0.4979, 0.9964, 0.6014], ["Si", 0.6671, 0.3304, 0.6025], ["Si", 0.8268, 0.6621, 0.6013], ["Si", 0.8307, 0.1656, 0.6023], ["C", 0.1683, 0.6642, 0.587], ["C", 0.3317, 0.9982, 0.5868], ["C", 0.1669, 0.1656, 0.5878], ["C", 0.3311, 0.4974, 0.5879], ["C", 0.5018, 0.834, 0.5871], ["C", 0.4998, 0.3288, 0.5876], ["C", 0.6629, 0.6653, 0.5877], ["C", 0.836, 0.0008, 0.5881], ["C", 0.6644, 0.1639, 0.5876], ["C", 0.8333, 0.4985, 0.5879], ["C", 0.9963, 0.8295, 0.5872], ["C", 0.9991, 0.3314, 0.588], ["Si", 0.167, 0.6654, 0.5449], ["Si", 0.3339, 0.0006, 0.5448], ["Si", 0.1667, 0.1674, 0.5464], ["Si", 0.333, 0.4993, 0.5463], ["Si", 0.5013, 0.8335, 0.546], ["Si", 0.4999, 0.3326, 0.5462], ["Si", 0.6652, 0.6661, 0.5463], ["Si", 0.8339, 0.0008, 0.5465], ["Si", 0.6666, 0.1661, 0.5463], ["Si", 0.8325, 0.4988, 0.5463], ["Si", 0.9984, 0.8327, 0.5449], ["Si", 0.9994, 0.3323, 0.5465], ["C", 0.1667, 0.5, 0.532], ["C", 0.3333, 0.8333, 0.532], ["C", 0.1667, 1.0, 0.532], ["C", 0.3333, 0.3333, 0.532], ["C", 0.5, 0.6667, 0.532], ["C", 0.5, 0.1667, 0.532], ["C", 0.6667, 0.5, 0.532], ["C", 0.8333, 0.8333, 0.532], ["C", 0.6667, 1.0, 0.532], ["C", 0.8333, 0.3333, 0.532], ["C", 0.0, 0.6667, 0.532], ["C", 0.0, 0.1667, 0.532], ["Si", 0.1667, 0.5, 0.4905], ["Si", 0.3333, 0.8333, 0.4905], ["Si", 0.1667, 1.0, 0.4905], ["Si", 0.3333, 0.3333, 0.4905], ["Si", 0.5, 0.6667, 0.4905], ["Si", 0.5, 0.1667, 0.4905], ["Si", 0.6667, 0.5, 0.4905], ["Si", 0.8333, 0.8333, 0.4905], ["Si", 0.6667, 1.0, 0.4905], ["Si", 0.8333, 0.3333, 0.4905], ["Si", 0.0, 0.6667, 0.4905], ["Si", 0.0, 0.1667, 0.4905], ["C", 0.1667, 0.6667, 0.4766], ["C", 0.3333, 0.0, 0.4766], ["C", 0.1667, 0.1667, 0.4766], ["C", 0.3333, 0.5, 0.4766], ["C", 0.5, 0.8333, 0.4766], ["C", 0.5, 0.3333, 0.4766], ["C", 0.6667, 0.6667, 0.4766], ["C", 0.8333, 0.0, 0.4766], ["C", 0.6667, 0.1667, 0.4766], ["C", 0.8333, 0.5, 0.4766], ["C", 0.0, 0.8333, 0.4766], ["C", 0.0, 0.3333, 0.4766], ["Si", 0.1667, 0.6667, 0.4352], ["Si", 0.3333, 0.0, 0.4352], ["Si", 0.1667, 0.1667, 0.4352], ["Si", 0.3333, 0.5, 0.4352], ["Si", 0.5, 0.8333, 0.4352], ["Si", 0.5, 0.3333, 0.4352], ["Si", 0.6667, 0.6667, 0.4352], ["Si", 0.8333, 0.0, 0.4352], ["Si", 0.6667, 0.1667, 0.4352], ["Si", 0.8333, 0.5, 0.4352], ["Si", 0.0, 0.8333, 0.4352], ["Si", 0.0, 0.3333, 0.4352], ["C", 1.0, 0.5, 0.4216], ["C", 0.1667, 0.8333, 0.4216], ["C", 0.0, 0.0, 0.4216], ["C", 0.1667, 0.3333, 0.4216], ["C", 0.3333, 0.6667, 0.4216], ["C", 0.3333, 0.1667, 0.4216], ["C", 0.5, 0.5, 0.4216], ["C", 0.6667, 0.8333, 0.4216], ["C", 0.5, 1.0, 0.4216], ["C", 0.6667, 0.3333, 0.4216], ["C", 0.8333, 0.6667, 0.4216], ["C", 0.8333, 0.1667, 0.4216], ["Si", 1.0, 0.5, 0.38], ["Si", 0.1667, 0.8333, 0.38], ["Si", 0.0, 0.0, 0.38], ["Si", 0.1667, 0.3333, 0.38], ["Si", 0.3333, 0.6667, 0.38], ["Si", 0.3333, 0.1667, 0.38], ["Si", 0.5, 0.5, 0.38], ["Si", 0.6667, 0.8333, 0.38], ["Si", 0.5, 1.0, 0.38], ["Si", 0.6667, 0.3333, 0.38], ["Si", 0.8333, 0.6667, 0.38], ["Si", 0.8333, 0.1667, 0.38], ["C", 0.1667, 0.6667, 0.3662], ["C", 0.3333, 0.0, 0.3662], ["C", 0.1667, 0.1667, 0.3662], ["C", 0.3333, 0.5, 0.3662], ["C", 0.5, 0.8333, 0.3662], ["C", 0.5, 0.3333, 0.3662], ["C", 0.6667, 0.6667, 0.3662], ["C", 0.8333, 0.0, 0.3662], ["C", 0.6667, 0.1667, 0.3662], ["C", 0.8333, 0.5, 0.3662], ["C", 0.0, 0.8333, 0.3662], ["C", 0.0, 0.3333, 0.3662], ["H", 0.1667, 0.6667, 0.3428], ["H", 0.3333, 0.0, 0.3428], ["H", 0.1667, 0.1667, 0.3428], ["H", 0.3333, 0.5, 0.3428], ["H", 0.5, 0.8333, 0.3428], ["H", 0.5, 0.3333, 0.3428], ["H", 0.6667, 0.6667, 0.3428], ["H", 0.8333, 0.0, 0.3428], ["H", 0.6667, 0.1667, 0.3428], ["H", 0.8333, 0.5, 0.3428], ["H", 0.0, 0.8333, 0.3428], ["H", 0.0, 0.3333, 0.3428], ["Si", 0.9936, 0.4959, 0.999], ["Si", 0.1651, 0.8311, 0.9981], ["Si", 0.9999, 0.0009, 0.9999], ["Si", 0.1692, 0.3353, 0.9987], ["Si", 0.3341, 0.6695, 0.9991], ["Si", 0.3279, 0.1602, 0.9983], ["Si", 0.5012, 0.5056, 0.9995], ["Si", 0.6653, 0.8366, 0.9983], ["Si", 0.4978, 0.0032, 0.9993], ["Si", 0.665, 0.3347, 0.0089], ["Si", 0.8329, 0.6691, 0.9993], ["Si", 0.8334, 0.1699, 0.9992], ["C", 0.1633, 0.6639, 0.0125], ["C", 0.3309, 0.9987, 0.0134], ["C", 0.1671, 0.1681, 0.0132], ["C", 0.334, 0.5022, 0.0133], ["C", 0.5, 0.8365, 0.0131], ["C", 0.4959, 0.3328, 0.0127], ["C", 0.6668, 0.6702, 0.0132], ["C", 0.832, 0.0019, 0.0128], ["C", 0.6665, 0.168, 0.0142], ["C", 0.8322, 0.5022, 0.0144], ["C", 1.0, 0.8337, 0.0133], ["C", 0.0008, 0.3337, 0.013], ["Si", 0.1662, 0.6659, 0.0543], ["Si", 0.3318, 0.9989, 0.0546], ["Si", 0.1665, 0.1665, 0.0546], ["Si", 0.3334, 0.5008, 0.0547], ["Si", 0.4996, 0.8334, 0.0546], ["Si", 0.4982, 0.3328, 0.0557], ["Si", 0.6666, 0.6683, 0.0547], ["Si", 0.8332, 0.0001, 0.0545], ["Si", 0.6667, 0.1661, 0.0561], ["Si", 0.8341, 0.5011, 0.0562], ["Si", 0.0001, 0.8337, 0.0546], ["Si", 0.001, 0.3333, 0.0546], ["C", 0.1667, 0.5, 0.0689], ["C", 0.3333, 0.8333, 0.0689], ["C", 0.1667, 1.0, 0.0689], ["C", 0.3333, 0.3333, 0.0689], ["C", 0.5, 0.6667, 0.0689], ["C", 0.5, 0.1667, 0.0689], ["C", 0.6667, 0.5, 0.0689], ["C", 0.8333, 0.8333, 0.0689], ["C", 0.6667, 1.0, 0.0689], ["C", 0.8333, 0.3333, 0.0689], ["C", 0.0, 0.6667, 0.0689], ["C", 0.0, 0.1667, 0.0689], ["Si", 0.1667, 0.5, 0.1104], ["Si", 0.3333, 0.8333, 0.1104], ["Si", 0.1667, 1.0, 0.1104], ["Si", 0.3333, 0.3333, 0.1104], ["Si", 0.5, 0.6667, 0.1104], ["Si", 0.5, 0.1667, 0.1104], ["Si", 0.6667, 0.5, 0.1104], ["Si", 0.8333, 0.8333, 0.1104], ["Si", 0.6667, 1.0, 0.1104], ["Si", 0.8333, 0.3333, 0.1104], ["Si", 0.0, 0.6667, 0.1104], ["Si", 0.0, 0.1667, 0.1104], ["C", 0.1667, 0.6667, 0.1242], ["C", 0.3333, 0.0, 0.1242], ["C", 0.1667, 0.1667, 0.1242], ["C", 0.3333, 0.5, 0.1242], ["C", 0.5, 0.8333, 0.1242], ["C", 0.5, 0.3333, 0.1242], ["C", 0.6667, 0.6667, 0.1242], ["C", 0.8333, 0.0, 0.1242], ["C", 0.6667, 0.1667, 0.1242], ["C", 0.8333, 0.5, 0.1242], ["C", 0.0, 0.8333, 0.1242], ["C", 0.0, 0.3333, 0.1242], ["Si", 0.1667, 0.6667, 0.1656], ["Si", 0.3333, 0.0, 0.1656], ["Si", 0.1667, 0.1667, 0.1656], ["Si", 0.3333, 0.5, 0.1656], ["Si", 0.5, 0.8333, 0.1656], ["Si", 0.5, 0.3333, 0.1656], ["Si", 0.6667, 0.6667, 0.1656], ["Si", 0.8333, 0.0, 0.1656], ["Si", 0.6667, 0.1667, 0.1656], ["Si", 0.8333, 0.5, 0.1656], ["Si", 0.0, 0.8333, 0.1656], ["Si", 0.0, 0.3333, 0.1656], ["C", 1.0, 0.5, 0.1793], ["C", 0.1667, 0.8333, 0.1793], ["C", 0.0, 0.0, 0.1793], ["C", 0.1667, 0.3333, 0.1793], ["C", 0.3333, 0.6667, 0.1793], ["C", 0.3333, 0.1667, 0.1793], ["C", 0.5, 0.5, 0.1793], ["C", 0.6667, 0.8333, 0.1793], ["C", 0.5, 1.0, 0.1793], ["C", 0.6667, 0.3333, 0.1793], ["C", 0.8333, 0.6667, 0.1793], ["C", 0.8333, 0.1667, 0.1793], ["Si", 1.0, 0.5, 0.2208], ["Si", 0.1667, 0.8333, 0.2208], ["Si", 0.0, 0.0, 0.2208], ["Si", 0.1667, 0.3333, 0.2208], ["Si", 0.3333, 0.6667, 0.2208], ["Si", 0.3333, 0.1667, 0.2208], ["Si", 0.5, 0.5, 0.2208], ["Si", 0.6667, 0.8333, 0.2208], ["Si", 0.5, 1.0, 0.2208], ["Si", 0.6667, 0.3333, 0.2208], ["Si", 0.8333, 0.6667, 0.2208], ["Si", 0.8333, 0.1667, 0.2208], ["C", 0.1667, 0.6667, 0.2347], ["C", 0.3333, 0.0, 0.2347], ["C", 0.1667, 0.1667, 0.2347], ["C", 0.3333, 0.5, 0.2347], ["C", 0.5, 0.8333, 0.2347], ["C", 0.5, 0.3333, 0.2347], ["C", 0.6667, 0.6667, 0.2347], ["C", 0.8333, 0.0, 0.2347], ["C", 0.6667, 0.1667, 0.2347], ["C", 0.8333, 0.5, 0.2347], ["C", 0.0, 0.8333, 0.2347], ["C", 0.0, 0.3333, 0.2347], ["H", 0.1667, 0.6667, 0.2581], ["H", 0.3333, 0.0, 0.2581], ["H", 0.1667, 0.1667, 0.2581], ["H", 0.3333, 0.5, 0.2581], ["H", 0.5, 0.8333, 0.2581], ["H", 0.5, 0.3333, 0.2581], ["H", 0.6667, 0.6667, 0.2581], ["H", 0.8333, 0.0, 0.2581], ["H", 0.6667, 0.1667, 0.2581], ["H", 0.8333, 0.5, 0.2581], ["H", 0.0, 0.8333, 0.2581], ["H", 0.0, 0.3333, 0.2581], ["O", 0.5352, 0.6302, 0.7541], ["O", 0.2809, 0.2065, 0.8466], ["Er", 0.5528, 0.6076, 0.8008], ["Er", 0.3452, 0.8923, 0.796], ["O", 0.886, 0.8536, 0.9107], ["Er", 0.1637, 0.288, 0.8733], ["O", 0.3241, 0.1579, 0.9623], ["O", 0.16, 0.6779, 0.7849], ["O", 0.3957, 0.3017, 0.7493], ["O", 0.3072, 0.4368, 0.7949], ["O", 0.6775, 0.5011, 0.7954], ["La", 0.6549, 0.4896, 0.7357], ["O", 0.2961, 0.6461, 0.7244], ["O", 0.8224, 0.1663, 0.6383], ["La", 0.9646, 0.1198, 0.671], ["O", 0.9638, 0.4772, 0.9637], ["O", 0.6729, 0.8459, 0.638], ["O", 0.6763, 0.3292, 0.6383], ["O", 0.1096, 0.6953, 0.6884], ["O", 0.9208, 0.0684, 0.752], ["La", 0.7505, 0.8465, 0.8625], ["Er", 0.3551, 0.3342, 0.9342], ["O", 0.3115, 0.4599, 0.9022], ["Er", 0.0772, 0.9838, 0.7439], ["Er", 0.4859, 0.8619, 0.933], ["O", 0.6112, 0.4439, 0.9109], ["O", 0.2955, 0.7251, 0.9027], ["O", 0.5616, 0.2841, 0.6981], ["Er", 0.1029, 0.9936, 0.8517], ["O", 0.4452, 0.9784, 0.6983], ["Er", 0.6872, 0.6725, 0.9341], ["O", 0.5647, 0.5988, 0.8509], ["O", 0.4903, 0.4782, 0.6366], ["O", 0.8231, 0.1765, 0.9636], ["O", 0.8164, 0.6645, 0.6368], ["Er", 0.6276, 0.6597, 0.6622], ["Er", 0.298, 0.4517, 0.742], ["O", 0.0181, 0.5109, 0.637], ["O", 0.7436, 0.8283, 0.8091], ["O", 0.4981, 0.9444, 0.7601], ["La", 0.2077, 0.5336, 0.6732], ["O", 0.4267, 0.8354, 0.8419], ["Er", 0.6977, 0.3054, 0.8028], ["Er", 0.8742, 0.253, 0.7364], ["O", 0.8973, 0.4508, 0.7173], ["O", 0.952, 0.0919, 0.8541], ["Er", 0.3132, 0.2061, 0.7964], ["La", 0.8976, 0.0735, 0.9278], ["Er", 0.8944, 0.3262, 0.8583], ["La", 0.7417, 0.3099, 0.9284], ["La", 0.1046, 0.6932, 0.8671], ["O", 0.0771, 0.4182, 0.7568], ["La", 0.3565, 0.2985, 0.6775], ["Er", 0.3985, 0.6449, 0.8715], ["Er", 0.1097, 0.4689, 0.8021], ["O", 0.8933, 0.7391, 0.8542], ["La", 0.8595, 0.5255, 0.6713], ["O", 0.1818, 0.3445, 0.9625], ["Er", 0.7107, 0.5037, 0.867], ["O", 0.6623, 0.8371, 0.9617], ["O", 0.1318, 0.3147, 0.7024], ["O", 0.5112, 0.0215, 0.9643], ["O", 0.1666, 0.83, 0.9627], ["O", 0.3286, 0.1486, 0.6375], ["O", 0.0117, 0.9891, 0.6375], ["O", 0.8281, 0.6585, 0.9642], ["O", 0.479, 0.9941, 0.6367], ["O", 0.5828, 0.7681, 0.9023], ["Er", 0.8897, 0.0531, 0.7982], ["O", 0.9718, 0.7529, 0.7508], ["O", 0.1524, 0.4773, 0.853], ["O", 0.1608, 0.3229, 0.6391], ["O", 0.6125, 0.0814, 0.9047], ["O", 0.0808, 0.0393, 0.8002], ["O", 0.9287, 0.5089, 0.8265], ["O", 0.003, 0.004, 0.9643], ["O", 0.3407, 0.6769, 0.9632], ["O", 0.7507, 0.6402, 0.6969], ["O", 0.1554, 0.1549, 0.9103], ["O", 0.272, 0.0129, 0.7658], ["Er", 0.628, 0.1421, 0.6683], ["La", 0.9455, 0.7153, 0.801], ["O", 0.3431, 0.6773, 0.6369], ["O", 0.441, 0.5362, 0.6938], ["O", 0.1735, 0.8656, 0.8286], ["La", 0.2464, 0.9175, 0.6678], ["Er", 0.0896, 0.6299, 0.7363], ["Er", 0.1198, 0.9475, 0.9311], ["O", 0.8786, 0.25, 0.8097], ["O", 0.9677, 0.2896, 0.9018], ["O", 0.4704, 0.1334, 0.8112], ["O", 0.2082, 0.9357, 0.8873], ["Er", 0.4641, 0.1187, 0.7361], ["O", 0.6728, 0.2905, 0.854], ["O", 0.8922, 0.4929, 0.8903], ["O", 0.683, 0.2629, 0.7567], ["La", 0.1481, 0.5157, 0.9318], ["La", 0.4539, 0.0541, 0.8635], ["La", 0.534, 0.8253, 0.7255], ["O", 0.1878, 0.0469, 0.7017], ["O", 0.7661, 0.1077, 0.6993], ["O", 0.5056, 0.5055, 0.9636]]}, "definitions": "The barrier for holes is the channel's valence edge less the insulator's, and that for electrons is the insulator's conduction edge less the channel's. By our own rule, the glass's valence edge passes over one filled level for every 20 anions, which in oxides usually puts it 0.2 to 0.7 eV under the highest, and with nitrogen can put it further. Its conduction edge passes over up to as many empty levels that are spread over fewer than ten atoms.", "run_times": ["r²SCAN and HSE06 on the channel's crystal in our DFT code (8 atoms): 8 s on 16 vCPUs (Intel Xeon).", "melt, quench and vibrations of the glass with PET-MAD, 6 runs (95 atoms): 1,516 to 1,742 s each on 4 vCPUs (AMD EPYC).", "r²SCAN relaxation of the glass in our DFT code, 6 runs (95 atoms): 236 to 958 s each on 16 vCPUs (Intel Xeon).", "levels of the glass in our DFT code, once with HSE06 and twice with dielectric-dependent PBE0, 6 runs (95 atoms): 348 to 632 s each on 16 vCPUs (Intel Xeon).", "melt and quench of the insulator on the channel with PET-MAD, 10 runs (270 atoms): 1,039 to 1,604 s each on 16 vCPUs (AMD EPYC).", "r²SCAN relaxation of the stack in our DFT code, 10 runs (366 atoms): 341 to 584 s each on 16 vCPUs (Intel Xeon)."]}